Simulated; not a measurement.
{"material": "amorphous SiO₂/largely crystalline HfO₂ with an oxide layer of 50% Ag and 50% Sn", "family": "dipole layers between amorphous silica and largely crystalline hafnia", "design": {"dopant": "Ag", "codopant": "Sn", "share": 50}, "added_cations_1e14_per_cm2": {"Ag": 3.63, "Sn": 3.63}, "method": "Learned potentials made this structure. NEP89 quenched the two films, and PET-MAD relaxed them, and then, with every mass set to 25 u, melted the middle of the stack at 5000 K, held it at 3200 K for 4.5 ps, cooled it to 1400 K in 9 ps and then to 100 K, and relaxed it. r²SCAN at 500 eV (PAW, Γ point, dipole correction) then relaxed it for up to 12 steps, towards 0.12 eV/Å. Atoms tagged 0 stayed where the potentials put them, and those tagged 2 moved as one body. The undoped stacks' and crystalline oxides' values were calculated beforehand in the DFT code, with the same PAW files. A threshold shift is the vacuum step of a blank, which is the same stack with a layer of HfO₂, less this stack's.", "check_against_measurements": "This method missed its check: for six elements, differences between mean shifts were 0.32 V off, where 0.25 was allowed and predicting no change gives 0.44. That supports a large change's direction, and not its size. The other quantities are unchecked. No measured shift was compared for Ag. No measured shift was compared for Sn.", "limits": "There is no silicon channel, gate metal or fixed charge, and the layer was put at the interface by hand. The potentials have no explicit long-range electrostatics. PET-MAD's energies favour large dipoles more than r²SCAN's do, so it probably exaggerates differences between layers. The slab's free faces can set its gap. The melt's height is fixed by an assumed volume for each oxide, which the added thickness mostly repeats.", "note": "This is one small glass. Its step scatters from glass to glass by 0.6 to 1.2 V, depending on the layer, so only the mean of many is a prediction. A state's shares are as the DFT code divides it among the atoms, and another division would give other shares.", "zero_of_the_shifts": "The blank only adds HfO₂ to HfO₂, which should shift nothing, yet its vacuum step lies 0.26 ± 0.05 V from that of the stack with no layer, for an unknown cause. So the zero of these shifts is unsure by about that much, and those from the blank were mostly more negative than the measured ones.", "threshold_shift_of_all_cells_V": {"mean": -0.548, "standard_error": 0.089, "cells": 108, "mean_from_the_stack_with_no_layer": -0.274}, "r2SCAN": {"vacuum_step_hafnia_less_silica_eV": -0.515, "slab_gap_eV": 1.21, "highest_filled_state_shares": {"O": 0.38, "Si": 0.0, "Hf": 0.04, "Ag": 0.58, "Sn": 0.0}, "lowest_empty_state_shares": {"O": 0.54, "Si": 0.03, "Hf": 0.02, "Ag": 0.13, "Sn": 0.29}, "threshold_shift_V": -1.175, "largest_force_left_eV_per_angstrom": 0.108, "dopants": {"Ag": {"effective_coordination_number": 2.85, "oxygen_bond_angstrom": 2.283, "share_of_its_oxygens_on_Si": 0.09, "share_of_its_oxygens_on_Hf": 0.82}, "Sn": {"effective_coordination_number": 4.39, "oxygen_bond_angstrom": 1.989, "share_of_its_oxygens_on_Si": 0.31, "share_of_its_oxygens_on_Hf": 0.5}}, "Si_O_Si_bridges": 45, "oxygens_on_one_Si": 6, "O_O_bonds": 0}, "structure_from_the_learned_potentials": {"cell_angstrom": [10.5, 10.5, 29.0], "elements": "O O O O O O O O O Si O O Si Si O Si Si Si O O O O O O O Si O O O O O Si O O O O O O O O O O Si Si Si O Si O O O Si O O O Si Si O O Si Si Si O Si O Si Si O O Si O Si Si O Hf O O O O O O O Hf Hf O O O Hf Hf O Hf O O O Hf Hf O Hf O O O Hf O O O O O O Hf O O O O Hf O O Hf O Hf Hf O O O O Hf O Hf O O O O O Hf O Hf Hf O Hf Hf O Hf O Hf O O O O O Ag Sn O Ag Sn O O O O Sn Ag Ag O O Sn", "tags": "100100010010101110101101110110001101111000110010000000101110111110110000222121121221112121122211111112121211212221111122122112111222221221222122111111111111111111", "positions_angstrom": [[1.808, 2.486, 10.255], [7.977, 2.748, 6.919], [0.426, 9.484, 7.502], [3.648, 9.52, 12.687], [2.584, 2.646, 5.792], [4.185, 0.449, 6.253], [9.515, 9.741, 5.315], [1.701, 5.837, 9.999], [2.039, 4.202, 7.818], [7.746, 1.691, 8.115], [8.445, 0.095, 11.811], [6.371, 1.012, 7.658], [2.883, 1.571, 9.442], [0.568, 9.525, 5.875], [5.519, 4.944, 13.665], [5.464, 5.63, 9.513], [1.438, 5.821, 11.608], [9.56, 9.828, 8.289], [7.144, 9.325, 10.005], [1.297, 8.131, 5.378], [8.669, 6.164, 10.086], [4.409, 2.283, 9.577], [8.597, 4.931, 5.678], [8.544, 7.951, 11.893], [7.21, 2.046, 9.655], [1.412, 2.766, 11.821], [0.085, 3.268, 6.29], [5.436, 5.957, 16.137], [6.072, 7.084, 9.262], [8.351, 9.051, 7.534], [9.152, 0.88, 8.119], [5.559, 10.349, 6.911], [2.199, 1.661, 12.723], [7.724, 5.33, 12.32], [2.138, 6.81, 7.553], [3.012, 0.178, 10.286], [9.688, 9.342, 9.832], [6.13, 3.154, 11.702], [1.839, 4.325, 12.135], [9.245, 4.48, 8.262], [2.243, 1.184, 7.944], [7.773, 6.522, 7.629], [8.818, 6.353, 11.668], [3.059, 8.094, 13.338], [9.147, 3.828, 6.753], [1.614, 5.299, 5.495], [6.193, 4.71, 12.233], [8.038, 7.598, 5.292], [1.598, 0.23, 5.542], [6.657, 4.666, 8.889], [1.607, 3.85, 6.3], [4.051, 5.562, 8.812], [10.165, 6.702, 6.658], [6.602, 9.758, 5.771], [5.793, 2.066, 10.507], [1.216, 6.734, 6.218], [10.297, 2.641, 12.08], [4.14, 7.2, 14.128], [5.812, 8.628, 9.453], [2.69, 1.112, 6.375], [4.618, 5.739, 14.788], [2.248, 7.075, 12.331], [8.471, 9.273, 10.926], [4.692, 8.712, 10.607], [4.175, 10.091, 11.241], [8.066, 5.465, 8.809], [5.308, 5.478, 11.111], [5.376, 0.695, 11.345], [8.619, 6.443, 6.256], [5.19, 9.317, 8.143], [2.451, 5.576, 8.566], [8.099, 9.102, 5.922], [5.557, 3.959, 21.891], [4.088, 7.46, 23.278], [2.792, 2.213, 23.653], [4.53, 7.597, 18.364], [5.234, 9.21, 23.703], [6.884, 5.808, 20.013], [4.569, 0.331, 18.445], [8.087, 3.961, 21.701], [6.845, 3.979, 18.152], [6.674, 5.71, 22.181], [1.423, 2.213, 22.178], [4.943, 2.166, 16.274], [9.884, 2.179, 16.34], [9.398, 2.234, 19.726], [1.424, 9.212, 22.176], [0.287, 5.741, 18.504], [10.485, 2.21, 23.705], [8.188, 0.457, 19.575], [7.045, 9.232, 20.024], [2.793, 9.214, 23.65], [2.791, 5.716, 23.652], [4.087, 0.46, 23.281], [8.25, 3.979, 19.579], [1.613, 7.38, 18.073], [3.037, 3.928, 19.547], [9.925, 9.212, 16.379], [9.64, 0.392, 18.108], [4.324, 4.029, 17.859], [2.977, 0.601, 19.547], [2.837, 7.462, 21.693], [9.429, 5.766, 19.954], [5.232, 5.709, 23.703], [4.172, 5.597, 19.779], [8.042, 5.712, 23.657], [6.899, 2.12, 20.037], [5.599, 5.783, 18.207], [0.307, 3.962, 21.891], [1.804, 3.742, 17.758], [0.308, 7.462, 21.89], [10.486, 9.211, 23.703], [9.338, 7.461, 23.283], [9.733, 4.103, 18.094], [1.647, 2.272, 19.99], [3.023, 7.326, 19.535], [10.329, 0.274, 14.214], [0.41, 9.18, 18.276], [4.086, 3.959, 23.281], [8.088, 0.461, 21.699], [9.09, 6.321, 15.143], [8.044, 2.213, 23.658], [8.089, 7.46, 21.699], [0.255, 2.196, 18.193], [1.647, 5.613, 19.998], [6.675, 2.212, 22.183], [9.604, 9.117, 19.784], [2.194, 1.705, 15.641], [2.049, 9.198, 19.947], [2.837, 0.462, 21.695], [5.559, 0.462, 21.891], [9.34, 0.46, 23.282], [0.309, 0.461, 21.887], [1.423, 5.713, 22.177], [5.635, 2.179, 18.24], [5.234, 2.21, 23.708], [6.675, 9.211, 22.181], [8.753, 0.498, 16.196], [5.561, 7.46, 21.89], [9.337, 3.961, 23.285], [8.043, 9.214, 23.656], [8.208, 7.504, 19.615], [2.835, 3.962, 21.697], [10.485, 5.712, 23.706], [4.201, 2.336, 19.775], [7.278, 0.949, 17.688], [9.628, 7.32, 17.974], [0.412, 7.409, 14.684], [3.27, 3.27, 16.244], [7.894, 1.516, 14.503], [5.536, 9.253, 17.23], [8.383, 7.726, 16.294], [10.37, 6.043, 12.041], [7.162, 7.198, 17.825], [2.035, 8.901, 14.374], [1.583, 0.459, 18.089], [9.165, 1.37, 13.054], [9.254, 4.195, 15.644], [5.792, 0.549, 15.089], [7.377, 9.355, 15.731], [3.273, 4.83, 15.045], [1.782, 0.446, 14.249]]}, "structure_after_r2SCAN": {"cell_angstrom": [10.5, 10.5, 29.0], "elements": "O O O O O O O O O Si O O Si Si O Si Si Si O O O O O O O Si O O O O O Si O O O O O O O O O O Si Si Si O Si O O O Si O O O Si Si O O Si Si Si O Si O Si Si O O Si O Si Si O Hf O O O O O O O Hf Hf O O O Hf Hf O Hf O O O Hf Hf O Hf O O O Hf O O O O O O Hf O O O O Hf O O Hf O Hf Hf O O O O Hf O Hf O O O O O Hf O Hf Hf O Hf Hf O Hf O Hf O O O O O Ag Sn O Ag Sn O O O O Sn Ag Ag O O Sn", "tags": "100100010010101110101101110110001101111000110010000000101110111110110000222121121221112121122211111112121211212221111122122112111222221221222122111111111111111111", "positions_angstrom": [[1.826, 2.548, 10.195], [7.977, 2.748, 6.919], [0.426, 9.484, 7.502], [3.617, 9.563, 12.644], [2.584, 2.646, 5.792], [4.185, 0.449, 6.253], [9.515, 9.741, 5.315], [1.684, 5.849, 9.973], [2.039, 4.202, 7.818], [7.746, 1.691, 8.115], [8.461, 0.133, 11.735], [6.371, 1.012, 7.658], [2.89, 1.599, 9.427], [0.568, 9.525, 5.875], [5.51, 4.941, 13.613], [5.466, 5.637, 9.499], [1.43, 5.847, 11.581], [9.56, 9.828, 8.289], [7.14, 9.322, 9.995], [1.297, 8.131, 5.378], [8.66, 6.193, 10.07], [4.42, 2.294, 9.546], [8.597, 4.931, 5.678], [8.528, 7.959, 11.887], [7.214, 2.058, 9.642], [1.408, 2.816, 11.757], [0.085, 3.268, 6.29], [5.437, 6.012, 16.013], [6.059, 7.088, 9.233], [8.351, 9.051, 7.534], [9.152, 0.88, 8.119], [5.559, 10.349, 6.911], [2.186, 1.691, 12.63], [7.73, 5.316, 12.283], [2.138, 6.81, 7.553], [3.008, 0.203, 10.257], [9.689, 9.312, 9.818], [6.132, 3.154, 11.675], [1.843, 4.362, 12.107], [9.245, 4.48, 8.262], [2.243, 1.184, 7.944], [7.773, 6.522, 7.629], [8.812, 6.365, 11.657], [3.043, 8.127, 13.282], [9.147, 3.828, 6.753], [1.614, 5.299, 5.495], [6.2, 4.706, 12.202], [8.038, 7.598, 5.292], [1.598, 0.23, 5.542], [6.657, 4.666, 8.889], [1.607, 3.85, 6.3], [4.051, 5.562, 8.812], [10.165, 6.702, 6.658], [6.602, 9.758, 5.771], [5.793, 2.07, 10.487], [1.216, 6.734, 6.218], [10.286, 2.705, 11.958], [4.154, 7.232, 14.014], [5.811, 8.627, 9.451], [2.69, 1.112, 6.375], [4.6, 5.776, 14.69], [2.23, 7.118, 12.268], [8.469, 9.278, 10.914], [4.68, 8.722, 10.59], [4.167, 10.11, 11.207], [8.066, 5.465, 8.809], [5.317, 5.485, 11.09], [5.376, 0.702, 11.315], [8.619, 6.443, 6.256], [5.19, 9.317, 8.143], [2.451, 5.576, 8.566], [8.099, 9.102, 5.922], [5.589, 3.985, 21.695], [4.119, 7.485, 23.082], [2.824, 2.238, 23.458], [4.539, 7.633, 18.208], [5.266, 9.235, 23.508], [6.914, 5.84, 19.822], [4.571, 0.37, 18.225], [8.119, 3.986, 21.505], [6.878, 4.004, 17.972], [6.706, 5.735, 21.986], [1.455, 2.238, 21.983], [4.998, 2.234, 16.066], [9.892, 2.186, 16.138], [9.422, 2.265, 19.523], [1.456, 9.237, 21.98], [0.286, 5.782, 18.319], [10.517, 2.235, 23.509], [8.212, 0.483, 19.392], [7.07, 9.264, 19.819], [2.824, 9.24, 23.455], [2.823, 5.741, 23.456], [4.119, 0.485, 23.085], [8.284, 4.008, 19.383], [1.624, 7.405, 17.877], [3.06, 3.949, 19.366], [9.926, 9.238, 16.181], [9.664, 0.407, 17.927], [4.355, 4.06, 17.694], [2.996, 0.627, 19.349], [2.869, 7.487, 21.498], [9.455, 5.805, 19.767], [5.264, 5.734, 23.508], [4.191, 5.622, 19.613], [8.073, 5.738, 23.462], [6.924, 2.14, 19.838], [5.614, 5.814, 18.065], [0.339, 3.988, 21.696], [1.848, 3.709, 17.546], [0.34, 7.487, 21.695], [10.518, 9.237, 23.508], [9.37, 7.486, 23.088], [9.773, 4.132, 17.902], [1.666, 2.294, 19.786], [3.028, 7.344, 19.349], [10.351, 0.27, 14.0], [0.438, 9.204, 18.095], [4.118, 3.984, 23.086], [8.119, 0.487, 21.503], [9.048, 6.337, 14.951], [8.075, 2.238, 23.463], [8.121, 7.486, 21.504], [0.283, 2.21, 17.995], [1.667, 5.628, 19.79], [6.706, 2.237, 21.988], [9.64, 9.13, 19.603], [2.245, 1.717, 15.504], [2.061, 9.224, 19.746], [2.869, 0.487, 21.499], [5.591, 0.487, 21.696], [9.372, 0.485, 23.086], [0.34, 0.487, 21.692], [1.454, 5.738, 21.982], [5.658, 2.204, 18.061], [5.266, 2.236, 23.512], [6.707, 9.236, 21.985], [8.734, 0.506, 16.042], [5.593, 7.486, 21.695], [9.369, 3.986, 23.089], [8.075, 9.239, 23.461], [8.223, 7.543, 19.425], [2.866, 3.987, 21.501], [10.516, 5.737, 23.51], [4.228, 2.36, 19.591], [7.293, 0.966, 17.507], [9.628, 7.355, 17.773], [0.38, 7.438, 14.533], [3.307, 3.291, 16.089], [7.878, 1.551, 14.37], [5.48, 9.27, 16.946], [8.373, 7.756, 16.108], [10.365, 6.058, 12.002], [7.169, 7.231, 17.646], [2.023, 8.919, 14.316], [1.607, 0.472, 17.886], [9.168, 1.446, 12.95], [9.255, 4.195, 15.44], [5.759, 0.592, 14.854], [7.38, 9.375, 15.509], [3.249, 4.883, 14.931], [1.784, 0.464, 14.142]]}, "run_times": ["melt and quench of 2 cells with the learned potential PET-MAD, 64 runs (162 atoms): 2,588 to 4,811 s each on 4 vCPUs (AMD EPYC, Intel Xeon).", "r²SCAN relaxation, 127 runs (162 atoms): 123 to 1,212 s each on 16 vCPUs (AMD EPYC, Intel Xeon).", "HSE06 single point, 3 runs (162 atoms): 427 to 565 s each on 16 vCPUs (AMD EPYC)."]}